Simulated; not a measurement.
{"formula": "GdB12", "space_group": "Fm-3m", "property": "surface energy and work function", "of": {"face": "(1 1 1)", "terminations": ["6 B, with 3 B at 1.46 Å beneath it as cut", "3 B, with Gd at 0.70 Å beneath it as cut"]}, "method": {"name": "r²SCAN on a slab", "program": "dft", "known_error": "In our r²SCAN tests on four faces of Fe and Ni, work functions were 0.25 to 1.0 eV too low, and Fe's mean surface energy matched measurement; other magnets' are untested."}, "notes": ["The slab was started in the crystal's magnetic order, and no other was tried at the face.", "The surface stress is rough: in our test on one face of a metal, it went from 0.8 to 1.9 N/m with the mesh and the thickness.", "The moments are sizes, for each element's outermost atoms, however deep those lie. Each is within a sphere whose radius is about 0.4 of its atom's shortest bond, so a change in that bond at the face changes the value by that alone.", "The cut breaks 24.6 B–B (1.79 Å) and 24.6 Gd–B (2.79 Å) bonds per nm², for the two new faces together.", "The slab's two sides differ, so its energy and stress are their means, and any pair of numbers is in the order of the terminations.", "The slab is bare and stoichiometric. A learned potential (PET-OMat, with Tb for Gd) chose its cut and starting positions, from which r²SCAN relaxed it, with its middle held. A reconstruction may have been missed, and no other thickness was tried.", "The remaining notes are on the crystal's structure and ground state.", "r²SCAN can choose the wrong magnetic order in a metal."], "values": {"mean_surface_energy_J_per_m2": 3.04, "work_function_eV": [6.2, 4.57], "mean_tensile_surface_stress_averaged_over_directions_N_per_m": 0.7, "outer_atoms_move_out_from_slab_middle_A": [{"B": 0.02}, {"B": -0.21}], "moment_within_spheres_of_topmost_atoms_μB": [{"Gd": 6.97}, {"Gd": 6.96}], "their_moment_within_spheres_in_the_crystal_μB": [{"Gd": 6.96}, {"Gd": 6.96}]}, "structure": {"cell": {"a": 7.509}, "sites": [["Gd", "4a", 0, 0, 0], ["B", "48i", 0.5, 0.1688, 0.1688]], "relaxed_in": "r²SCAN", "starting_structure": "a calculated one from the Materials Project", "slab": {"atoms": 52, "thickness_A": 17.3, "surface_cell": {"a": 5.31, "b": 5.31, "gamma": 120.0}}}, "ground_state": {"method": "r²SCAN", "program": "dft", "energy_above_hull_meV_per_atom": 14, "magnetic_order": "antiferromagnetic"}, "run_times": {"this_property": ["The learned potential PET-OMat, first guess at the structure, which DFT may not use (26 atoms): 10 s on 4 vCPUs (AMD EPYC).", "The learned potential PET-OMat, screening and relaxations of candidate slabs, 6 runs: from 8 s (at most 96 atoms) to 6.5 min (at most 200 atoms, 3 faces) on 16 vCPUs (AMD EPYC), summing to 15 min.", "r²SCAN relaxation in a fixed cell, 4 runs (spin-polarised, cell with vacuum): from 43 s (52 atoms, 49 k-points, 6 steps) to 9.0 min (104 atoms, 16 k-points, 15 steps) on 16 vCPUs, summing to 19 min.", "r²SCAN single point, 7 runs (spin-polarised): from 17 s (26 atoms, 968 k-points) to 6.7 min (104 atoms, 36 k-points, cell with vacuum) on 16 vCPUs, summing to 21 min.", "Together these used 15 vCPU-hours.", "These runs were for 4 cuts of its faces together."]}}